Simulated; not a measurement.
{"formula": "Pd", "space_group": "Fm-3m", "property": "a first look at the mean thermal expansion and, from orthorhombic up, each axis's", "method": {"name": "quasi-harmonic phonons in a learned potential, starting from the crystal as relaxed in r²SCAN", "program": "the learned potential PET-OMat", "settings": {"potential": "PET-OMat"}, "run_in": "PET-OMat", "by_quantity": ["bulk modulus: PET-OMat, Reuss's bound at 300 K, on a structure that the potential relaxed and DFT didn't", "Grüneisen parameter, linear thermal expansion: PET-OMat, quasi-harmonic to first order, on a structure that the potential relaxed and DFT didn't, at 300 K", "heat capacity: PET-OMat, quasi-harmonic to first order, at constant pressure, on a structure that the potential relaxed and DFT didn't, at 300 K", "mean linear thermal expansion: PET-OMat, quasi-harmonic to first order, on a structure that the potential relaxed and DFT didn't"], "in_general": "The potential, not DFT, relaxes the crystal, whose phonons are calculated with it pulled and pushed. Grüneisen's relation gives the expansion, at the volume of 0 K. A potential's phonons can change erratically with strain. Which axis expands most is often wrong. The potential gives the forces and stresses. Our own scripts relax the crystal and take its compliance and force constants by finite differences, phonopy interpolates those, and the scripts sum over the modes.", "caveats": ["This first-order formula was chosen here over the full quasi-harmonic one because it matched measured expansions better, and this crystal may have been among those compared."]}, "notes": ["Thermal expansion, quasi-harmonic to first order, in the learned potential PET-OMat, which learned PBE. The potential itself relaxed the crystal, to 15.34 Å³ per atom, and every value here is for that structure, which DFT didn't relax. The phonons are on a dense mesh, with the crystal pulled and pushed a little. It leaves out electrons, spins, defects, melting and other changes of phase, and any anharmonicity beyond the modes' shift with strain. PET-OMat takes no spins as input, and learned mostly from parallel ones."], "values": {"mean_linear_thermal_expansion_at_300_K_by_a_learned_potential_in_10⁻⁶/K": 13.0, "mean_linear_thermal_expansion_from_300_to_1000_K_by_a_learned_potential_in_10⁻⁶/K": 13.3, "mean_Grüneisen_parameter_at_300_K_by_a_learned_potential": 2.35, "thermal_pressure_coefficient_at_300_K_by_a_learned_potential_in_MPa/K": 6.08, "Reuss_bulk_modulus_at_300_K_by_a_learned_potential_in_GPa": "150.3 (and 158.7 at 0 K without vibrations)", "heat_capacity_at_constant_pressure_at_300_K_by_a_learned_potential_in_J/(K·mol_of_atoms)": 24.7, "thermal_expansion_along_a_at_300_K_by_a_learned_potential_in_10⁻⁶/K": 13.0, "thermal_expansion_along_b_at_300_K_by_a_learned_potential_in_10⁻⁶/K": 13.0, "thermal_expansion_along_c_at_300_K_by_a_learned_potential_in_10⁻⁶/K": 13.0}, "structure": {"cell": {"a": 3.912}, "sites": [["Pd", "4a", 0, 0, 0]], "relaxed_in": "r²SCAN", "starting_structure": "a measured one from the Crystallography Open Database"}, "notes_on_the_results": {"notes": ["At 300 K the mean linear coefficient is 13.0 × 10⁻⁶/K. The mean coefficient is 9.7 at 100 K, 12.4 at 200 K, 13.2 at 400 K, 13.3 at 500 K, 13.4 at 700 K, 13.5 at 1000 K and 13.5 at 1300 K, and averages 13.3 from 300 to 1000 K. The modes and the stiffness are kept as at 0 K, so a real crystal's coefficient usually rises further when hot.", "At 300 K the coefficient is the mean Grüneisen parameter, 2.35, times the heat capacity, 2.59 J/(K cm³), over three times the bulk modulus, 156.0 GPa by Reuss's bound, all at the volume that zero-point motion gives at 0 K. The first two multiply to the thermal pressure coefficient, by which the pressure rises at fixed volume: 6.08 MPa/K.", "The lowest third of the modes, at 88 cm⁻¹ on average, have a Grüneisen parameter of 2.13, and add 4.0 × 10⁻⁶/K to the mean coefficient. For the middle third (133 cm⁻¹) those are 2.37 and 4.4, and for the highest (185 cm⁻¹) 2.55 and 4.6.", "Zero-point motion changes the static crystal's volume by +0.40%, and warming to 300 K by a further +0.86%. That takes the bulk modulus from the static crystal's 158.7 GPa to 150.3. The heat capacity at 300 K is 24.0 J/(K·mol of atoms) at constant volume, and 24.7 at constant pressure."]}, "run_times": {"this_calculation": ["The learned potential PET-OMat, relaxation (1 atom): 10 s on 4 vCPUs (Intel Xeon).", "The learned potential PET-OMat, relaxation, and quasi-harmonic phonons in supercells (1-atom unit cell): 24 s on 4 vCPUs (AMD EPYC).", "Together these used 2.3 vCPU-minutes."]}}